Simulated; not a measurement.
{"formula": "NaPr(SeO4)2", "space_group": "P-1", "property": "dielectric response", "method": {"name": "r²SCAN perturbation theory, at 0 K", "program": "our DFT code", "known_error": "In our tests against measurements, in r²SCAN, electronic permittivities of main-group and closed-shell compounds were typically 4% too high (65 crystals), and static ones under 20 were 4% off (85, mostly measured at room temperature); in oxides with 4f in the core, three electronic ones were within 7% and four static ones under 30 were 1 to 22% off."}, "notes": ["The indices and the reflectance, at normal incidence, hold well below the gap and above the vibrations, and the polarisability is by Clausius and Mossotti's relation. A single permittivity is a mean over directions, and the single index and the reflectance follow from the mean electronic permittivity. The principal indices are listed lowest first, and the birefringence is their spread.", "Tensors have x along a and y in the plane of a and b, and a Born tensor is that of the atom at its site's listed position, with a row for each direction of the field. An element's sites are numbered in the structure's order.", "The listed frequencies are harmonic, at Γ and transverse, with each degenerate set given once. Stability away from Γ wasn't calculated.", "The remaining notes are on the crystal's structure and ground state.", "Pr is calculated as trivalent, with its 4f electrons held in the core, so their moment and levels are left out. Its PAW file is pslibrary's, regenerated with an added f projector that was set by agreement with VASP.", "Pr's filled 4f level can really lie above the anions' bands, and narrow the gap greatly.", "The gap in r²SCAN is usually too narrow, unless a real 4f level lies inside it."], "values": {"static_permittivity": 8.39, "electronic_permittivity": 2.93, "ionic_permittivity": 5.46, "refractive_index": 1.71, "principal_refractive_indices": [1.689, 1.696, 1.752], "birefringence": 0.063, "reflectance_below_the_gap": 0.069, "electronic_polarisability_Å3_per_formula_unit": 16.0, "static_permittivity_tensor": [[9.16, 0.92, -0.05], [0.92, 7.26, 0.05], [-0.05, 0.05, 8.76]], "electronic_permittivity_tensor": [[3.06, 0.03, 0.02], [0.03, 2.86, -0.01], [0.02, -0.01, 2.87]], "born_charges_e": [{"site": "Na", "mean": 1.21, "tensor": [[1.29, -0.05, -0.01], [0.01, 1.22, 0], [-0.05, 0.05, 1.12]]}, {"site": "Pr", "mean": 4.16, "tensor": [[4.25, 0.24, 0], [-0.06, 4.21, 0.15], [0.26, -0.2, 4.03]]}, {"site": "Se1", "mean": 3.24, "tensor": [[4.25, 0.19, -0.11], [0.17, 2.69, -0.26], [-0.22, -0.15, 2.78]]}, {"site": "Se2", "mean": 3.63, "tensor": [[3.1, -0.13, 0.11], [0.21, 4.0, -0.09], [-0.07, 0.28, 3.79]]}, {"site": "O1", "mean": -1.45, "tensor": [[-2.06, -0.26, -0.11], [-0.3, -1.4, -0.08], [-0.06, -0.05, -0.91]]}, {"site": "O2", "mean": -1.42, "tensor": [[-2.02, 0.13, 0], [0.22, -1.35, -0.01], [0.08, -0.05, -0.9]]}, {"site": "O3", "mean": -1.32, "tensor": [[-1.73, 0.07, -0.22], [0.06, -0.85, 0.15], [-0.25, 0.15, -1.39]]}, {"site": "O4", "mean": -1.57, "tensor": [[-1.15, 0.1, 0.26], [0.07, -1.01, -0.1], [0.24, -0.06, -2.55]]}, {"site": "O5", "mean": -1.54, "tensor": [[-1.27, -0.14, -0.49], [-0.18, -1.18, -0.35], [-0.47, -0.42, -2.17]]}, {"site": "O6", "mean": -1.62, "tensor": [[-2.11, -0.2, 0.44], [-0.11, -1.12, 0.42], [0.41, 0.44, -1.63]]}, {"site": "O7", "mean": -1.68, "tensor": [[-1.31, -0.53, 0.11], [-0.79, -2.67, 0.33], [0.11, 0.28, -1.05]]}, {"site": "O8", "mean": -1.63, "tensor": [[-1.25, 0.57, 0.03], [0.67, -2.54, -0.15], [0.02, -0.26, -1.11]]}], "infrared_active_frequencies_cm-1": [78, 93, 101, 106, 122, 140, 146, 149, 161, 167, 175, 192, 198, 217, 231, 287, 316, 355, 372, 388, 396, 415, 448, 450, 476, 821, 847, 855, 860, 867, 880, 905, 927], "permittivity_that_each_adds": [0.34, 0.06, 0.06, 0.37, 0.32, 0.28, 0.72, 0.41, 0.32, 0.18, 0.35, 0.41, 0.23, 0.12, 0.12, 0.01, 0.02, 0.11, 0.09, 0.17, 0.03, 0.01, 0.13, 0.15, 0.01, 0.07, 0.08, 0.09, 0.07, 0.01, 0.04, 0.07, 0.01], "other_optical_frequencies_cm-1": [58, 70, 79, 83, 88, 95, 104, 116, 118, 139, 149, 155, 168, 179, 187, 213, 217, 235, 290, 344, 363, 373, 398, 416, 427, 438, 464, 468, 835, 853, 856, 860, 867, 879, 909, 909], "highest_polar_longitudinal_frequency_cm-1": 955}, "structure": {"cell": {"a": 6.611, "b": 7.158, "c": 7.382, "alpha": 80.85, "beta": 82.91, "gamma": 89.58}, "sites": [["Na", "2i", 0.0723, 0.1915, 0.2171], ["Pr", "2i", 0.3566, 0.694, 0.3009], ["Se", "2i", 0.1339, 0.3146, 0.7162], ["Se", "2i", 0.4274, 0.7856, 0.7883], ["O", "2i", 0.0058, 0.8534, 0.3381], ["O", "2i", 0.0327, 0.5161, 0.2613], ["O", "2i", 0.2575, 0.2443, 0.8932], ["O", "2i", 0.2725, 0.7972, 0.9784], ["O", "2i", 0.2859, 0.7865, 0.6201], ["O", "2i", 0.3213, 0.3871, 0.5481], ["O", "2i", 0.4096, 0.0356, 0.2593], ["O", "2i", 0.4358, 0.4052, 0.1812]], "relaxed_in": "r²SCAN", "starting_structure": "a calculated one from the Materials Project"}, "ground_state": {"method": "r²SCAN", "program": "our DFT code", "energy_above_hull_meV_per_atom": 0, "magnetic_order_without_4f_moments": "none"}, "notes_on_the_results": {"notes": ["Of the 5.46 that the ions add to the mean permittivity, 0.72 comes from the vibration at 146 cm⁻¹ (kinetic energy 43% O, 34% Pr and 21% Se). The lowest vibration that adds 0.1 or more is at 78 cm⁻¹ (59% Na, 16% O, 14% Se and 10% Pr), and adds 0.34. The polar vibrations' mean frequency, weighted by what each adds and taken over inverse squares, is 149 cm⁻¹.", "The lowest optical vibration's kinetic energy is 35% Se, 32% O and 29% Pr, and the highest one's 83% O and 17% Se.", "The structure's symmetry forbids piezoelectricity."]}, "run_times": {"this_property": ["Our DFT code, r²SCAN DFPT Γ-point phonons, permittivity and Born charges with their ground state (24 atoms, 36 k-points, 4×4×4 k-mesh for the field's response in a reduced basis): 30 min on 16 vCPUs (AMD EPYC)."]}}